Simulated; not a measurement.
{"formula": "BaGdAuSe3", "space_group": "Cmcm", "property": "surface energy and band edges", "of": {"face": "(0 1 0)", "termination": "half a plane of Ba, with 2 Se at 1.54 Å beneath it as cut"}, "method": {"name": "r²SCAN+rVV10 on a slab, with HSE06 for the band edges that are marked so", "program": "dft", "known_error": "Magnets with a gap are untested, and on ten faces of other crystals ionisation energies were on average 0.8 eV too low in r²SCAN and 0.4 eV off in HSE06, and up to 1.7 and 1.1 too low."}, "notes": ["The slab was started in the crystal's magnetic order, and no other was tried at the face.", "The band edges are the crystal's own, and leave out the face's states in the gap.", "The moments are sizes, for each element's outermost atoms, however deep those lie. Each is within a sphere whose radius is about 0.4 of its atom's shortest bond, so a change in that bond at the face changes the value by that alone.", "The cut leaves half of one plane on each side, and a face that ends in a whole plane can have very different values.", "The cut breaks 17.6 Ba–Se (3.23 to 3.59 Å) bonds per nm², for the two new faces together.", "The slab's atoms weren't shaken in DFT, so any distortion that orders the orbitals at the face may have been missed. In our tests with a U on six faces whose ions have a choice of orbitals, shaking lowered two surface energies, by 12 and 23%.", "The slab is bare and stoichiometric. A learned potential (PET-OMat, with Tb for Gd) chose its cut and starting positions, from which r²SCAN+rVV10 relaxed it, with its middle held. A reconstruction may have been missed.", "The values leave out spin–orbit coupling.", "The remaining notes are on the crystal's structure and ground state.", "The gap in r²SCAN+rVV10 is typically 20 to 30% too narrow, by our tests.", "r²SCAN+rVV10 can choose the wrong magnetic order, or give one to a crystal that really has none."], "caution": "Some of these results are doubtful; see the notes after them.", "values": {"surface_energy_J_per_m2": 0.75, "ionisation_energy_eV": 2.68, "electron_affinity_eV": 1.12, "ionisation_energy_hse06_eV": 2.9, "electron_affinity_hse06_eV": 0.95, "gap_at_face_eV": 1.2, "filled_surface_states_above_valence_top_eV": 0.17, "empty_surface_states_below_conduction_bottom_eV": 0.19, "tensile_surface_stress_averaged_over_directions_N_per_m": -0.3, "outer_atoms_move_out_from_slab_middle_A": {"Ba": -0.51}, "moment_within_spheres_of_topmost_atoms_μB": {"Gd": 6.98}, "their_moment_within_spheres_in_the_crystal_μB": {"Gd": 6.98}}, "structure": {"cell": {"a": 4.235, "b": 14.117, "c": 10.712}, "sites": [["Ba", "4c", 0, 0.2484, 0.25], ["Gd", "4a", 0, 0, 0], ["Au", "4c", 0, 0.5356, 0.25], ["Se", "4c", 0, 0.9208, 0.25], ["Se", "8f", 0, 0.3607, 0.5507]], "relaxed_in": "r²SCAN+rVV10", "starting_structure": "a measured one from the Crystallography Open Database", "slab": {"atoms": 72, "thickness_A": 21.2, "surface_cell": {"a": 8.47, "b": 10.71, "gamma": 90.0}}}, "ground_state": {"method": "r²SCAN+rVV10", "program": "dft", "energy_above_hull_meV_per_atom": 3, "magnetic_order": "antiferromagnetic"}, "notes_on_the_results": {"notes": ["The lowest of the face's empty states lies only 1.31 eV under the vacuum level, and so may reach well outside the face."]}, "run_times": {"this_property": ["The learned potential PET-OMat, first guess at the structure, which DFT may not use (24 atoms): 11 s on 4 vCPUs (AMD EPYC).", "The learned potential PET-OMat, screening and relaxations of candidate slabs, 4 runs: from 78 s (at most 96 atoms, 1 face) to 6.5 min (at most 96 atoms, 12 faces) on 16 vCPUs, summing to 12 min.", "r²SCAN+rVV10 relaxation in a fixed cell, 6 runs (spin-polarised, cell with vacuum): from 1.8 min (72 atoms, 4 k-points, 5 steps) to 5.5 min (72 atoms, 2 k-points, 7 steps) on 16 vCPUs, summing to 21 min.", "r²SCAN+rVV10 single point, 12 runs (spin-polarised): from 12 s (24 atoms, 24 k-points) to 2.9 min (120 atoms, 6 k-points, cell with vacuum) on 16 vCPUs, summing to 15 min.", "r²SCAN+rVV10 single point with band energies, 4 runs (spin-polarised): from 18 s (24 atoms, 12 k-points, bands at 1 k-point) to 25 min (120 atoms, 6 k-points, bands at 11 k-points, cell with vacuum) on 16 vCPUs (Intel Xeon), summing to 41 min.", "HSE06 single point with band energies (24 atoms, 12 k-points, bands at 1 k-point, spin-polarised): 2.0 min on 32 vCPUs (Intel Xeon).", "PBEsol+U single point (24 atoms, 4 k-points, spin-polarised): 19 s on 4 vCPUs (AMD EPYC).", "HSE06 single point (24 atoms, 12 k-points, spin-polarised): 4.0 min on 32 vCPUs (AMD EPYC).", "HSE06 single point, 3 runs (spin-polarised, cell with vacuum): from 4.0 min to 14 min (both of those: 48 atoms, 4 k-points) on 16 vCPUs, summing to 23 min.", "Together these used 33 vCPU-hours.", "These runs were for 3 cuts of its faces together."]}}